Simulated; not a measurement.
{"formula": "C16Cl6F4", "space_group": "P2_1/c", "property": "relaxed structure and formation energy", "method": {"name": "r²SCAN+rVV10", "program": "dft", "known_error": "On crystals of molecules or chains in our tests, it missed measured formation enthalpies by 0.07 eV per atom and volumes by 3% on average. Its competing phases and elements may have used any of our builds. Put on one zero, their energies agreed within 0.13 meV per atom in nine of ten, but about one magnetic run in fifty ended in another state."}, "notes": ["The hull is built from a list of measured and predicted phases of these elements, in the same method. Most of those were relaxed by a learned potential and then loosely by DFT, which in a few left the potential's cell as it was.", "The cohesive energy is relative to free atoms, and not to free molecules.", "A label such as C1 counts that element's sites, in the structure's order.", "The formation energy is relative to graphite, Cl₂ molecules and F₂ molecules.", "Our list of phases has no other structure of this formula, so none was compared.", "The relaxed crystal is itself among the listed phases, one from the Materials Project.", "In a crystal of molecules, the gap in r²SCAN+rVV10 was typically 35 to 45% narrower than by G₀W₀ in our tests."], "structure": {"cell": {"a": 11.001, "b": 4.725, "c": 15.196, "beta": 114.18}, "sites": [["C", "4e", 0.0015, 0.2193, 0.0895], ["C", "4e", 0.046, 0.5716, 0.9856], ["C", "4e", 0.093, 0.5812, 0.3859], ["C", "4e", 0.1413, 0.1593, 0.1345], ["C", "4e", 0.1857, 0.5077, 0.0326], ["C", "4e", 0.2278, 0.6393, 0.4315], ["C", "4e", 0.2298, 0.201, 0.6077], ["C", "4e", 0.2727, 0.6571, 0.0032], ["Cl", "4e", 0.2033, 0.5936, 0.7232], ["Cl", "4e", 0.3387, 0.4579, 0.4007], ["Cl", "4e", 0.3961, 0.2176, 0.1672], ["F", "4e", 0.0591, 0.1162, 0.8176], ["F", "4e", 0.4032, 0.6138, 0.0426]], "relaxed_in": "r²SCAN+rVV10", "before_relaxation": {"source": "a calculated one from the Materials Cloud three-dimensional crystals database, as copied in the data set Massive Atomic Diversity", "space_group": "P2_1/c", "cell": {"a": 11.451, "b": 5.006, "c": 16.121, "beta": 116.51}, "sites": [["C", "4e", 0.0053, 0.2388, 0.0869], ["C", "4e", 0.044, 0.567, 0.9865], ["C", "4e", 0.0849, 0.6121, 0.3893], ["C", "4e", 0.1425, 0.1827, 0.1318], ["C", "4e", 0.1812, 0.5075, 0.0333], ["C", "4e", 0.2176, 0.6671, 0.4341], ["C", "4e", 0.2272, 0.1872, 0.6062], ["C", "4e", 0.2641, 0.6454, 0.0049], ["Cl", "4e", 0.2068, 0.5504, 0.7188], ["Cl", "4e", 0.3227, 0.5044, 0.4029], ["Cl", "4e", 0.3898, 0.2344, 0.1647], ["F", "4e", 0.0484, 0.071, 0.8218], ["F", "4e", 0.3929, 0.6046, 0.0445]]}}, "values": {"formation_energy_eV_per_atom": -0.31, "energy_above_hull_meV_per_atom": 174, "cohesive_energy_eV_per_atom": 5.49, "band_gap_eV": 2.32, "gap_is_direct": true, "least_direct_gap_eV": 2.32, "density_g_per_cm3": 2.22, "volume_Å3_per_atom": 13.86, "magnetic_order": "none", "dimensions_of_bonding": 0, "is_polar": false, "nearest_neighbours_Å": {"C–F": 1.33, "C–C": 1.37, "C–Cl": 1.71}, "neighbours": {"C1, C2 and C5": "3 C at 1.40 to 1.44 Å", "C3 and C8": "1 F at 1.33 Å and 2 C at 1.38 to 1.40 Å", "C4, C6 and C7": "2 C at 1.37 to 1.43 Å (120 to 121° apart) and 1 Cl at 1.71 to 1.72 Å", "Cl1, Cl2 and Cl3": "1 C at 1.71 to 1.72 Å", "F1 and F2": "1 C at 1.33 Å"}, "lowest_mixture_of_other_formulas": [{"formula": "C", "share_of_atoms": 0.5}, {"formula": "C2Cl6", "space_group": "Pnma", "share_of_atoms": 0.308, "formation_energy_eV_per_atom": -0.301, "structure_is_from": "the Materials Project"}, {"formula": "CF4", "space_group": "C2/c", "share_of_atoms": 0.192, "formation_energy_eV_per_atom": -2.036, "structure_is_from": "the Materials Project"}], "energy_above_that_mixture_meV_per_atom": 174}, "notes_on_the_results": {"notes": ["DFT reaches this structure both by itself and after a learned potential has taken the relaxation's first steps. No distortion of lower symmetry was looked for, except any that an order of spins or orbitals brings, so the crystal may be unstable against one.", "The strongest bonds, judged by their lengths, form separate C₁₆Cl₆F₄ groups, and the shortest contact between those is F–F at 3.05 Å.", "No moments survive from a start with parallel spins.", "The band gap is direct, at the zone-boundary point k = (0.5, 0.5, −0.5). Here k is in the reciprocal axes of the conventional cell."]}, "run_times": {"relaxation_and_ground_state": ["The learned potential PET-MAD, first guess at the structure, which DFT may not use (52 atoms): 19 s on 4 vCPUs (AMD EPYC).", "r²SCAN+rVV10 single point, 2 runs (52 atoms, spin-polarised): 25 s (16 k-points) and 25 s (12 k-points) on 16 vCPUs (Intel Xeon).", "r²SCAN+rVV10 relaxation, 4 runs (52 atoms): from 12 s (15 k-points, 2 steps) to 55 s (16 k-points, 11 steps) on 16 vCPUs (Intel Xeon), summing to 2.3 min.", "r²SCAN+rVV10 single point with band energies, 2 runs (52 atoms, 16 k-points): 26 s (bands at 14 k-points) and 31 s (bands at 44 k-points) on 16 vCPUs (Intel Xeon).", "Together these used 66 vCPU-minutes."]}}